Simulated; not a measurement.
{"what": "The passage of one V atom through monolayer h-BN with a six-atom hole (one ring).", "series": ["Metals through monolayer h-BN with a six-atom hole (one ring) (the metal changes)", "V through openings in monolayer h-BN (the opening changes)", "V through sheets with a six-atom hole (one ring) (the sheet changes)"], "method": "Plane-wave PAW DFT in our DFT code, with a smooth cutoff about 510 eV, Gaussian smearing of 0.01 eV, a dipole correction and a search for lower electronic states at each minimum and top. Structures, and every value that names no other method, are from r²SCAN+rVV10 on Γ alone, at its own lattice constant. The values of HSE06+rVV10, rev-vdW-DF2, RPBE are single points at those structures, and not their own minima or saddles. HSE06's rVV10 has our DFT code's own fitted damping. RPBE has no dispersion. The periodic cell is neutral, with one guest, and the sheet free-standing, with no substrate, metal film or field. Energies are static, with no zero-point or thermal terms, and with collinear spin and no spin–orbit coupling.", "search": "The learned potential PET-MAD-S 1.6 proposed the structures: it dropped the atom on up to ten spots of each face (or of one, where they're alike) and put it at 16 random places in the sheet, all within 3.5 Å of the defect's middle. The minima and tops given here were then relaxed in r²SCAN+rVV10, with every atom free and the cell fixed, the tops by a climbing elastic band. The atom was also dropped into the widest channel in r²SCAN+rVV10 itself. The path is the lowest over all those hops, which may be joined through copies by symmetry. Hops that looked far lower than the highest weren't climbed. No path was tried on which the atom stays behind in place of one of the sheet's, so a lower route may exist.", "lab_check": "The barriers are unchecked, as we found no measured one for a metal's passage through a known opening. Against related measurements, mostly on supported sheets or bulk crystals, r²SCAN+rVV10 missed two of our marks. Taking a top under the free atom's energy plus 0.3 eV as passable, it gave 4 of 5 reported outcomes (3 of them inferred with DFT's help), but not the only one that was blocked, Au at bilayer silica. For K on graphene it gave a binding 46% (0.46 eV) stronger, and a height just over 7% lower, than those on graphite, against marks of 25% and 7%. It met our marks on 6 bond lengths in graphene's holes (1.2% off on average; 4 are EXAFS fits of N-doped carbon powders) and on adatoms' sites and magnetism (5 of 6 right, but not Co's site).", "known_errors": "The search can miss a lower path or minimum. A second one, with other random starts and twice the effort, moved 5 of 58 random cases' barriers by over 0.1 eV: one down by 0.4 eV (53%), and four up by 8 to 14%. Another learned potential led DFT to a barrier over 0.1 eV lower in 2 of 27 (by 4 to 5%), and to such a deeper minimum in 1 of 28 (by 7% of its binding). Cells about twice as large moved 10 barriers by 0.05 eV on average (1.5% of their mean, but 45% of the smallest), and their binding energies by up to 7%, though the cases that depend most on the k-mesh weren't among them. In 4 cases VASP, on the same structures, differed by up to 0.02 eV in the barrier (at most 8%) and up to 0.13 eV in the binding energy (29% of that one).", "definitions": "A minimum counts if the guest has pulled none of the sheet's atoms from its place and lies within 4.3 Å of the defect's axis, or else only where no other was found. A landing is the lowest such one that an atom dropped from that side relaxed into, which can lie within the sheet, or at which the proposed paths stopped at over 0.5 Å from the middle on that side, if the way from there has the same top. A barrier is the path's top over that landing, so it leaves out the energy to get away again afterwards. The binding energy is the free atom's and the empty sheet's, less that of the deepest minimum that counts, which needn't lie on the path. A height is over the sheet's middle plane, as that lies about the atom. The solid metal is bcc V.", "empty_sheet": {"cell": "B33N33", "unstrained_lattice_constant_A": 2.499, "faces_are_alike": true, "widest_straight_channel_radius_to_the_nuclei_A": 2.84, "buckling_A": 0.01, "cell_moment_muB": {"r²SCAN+rVV10": 0.0, "HSE06+rVV10": 0.0, "rev-vdW-DF2": 0.0, "RPBE": 0.0}, "highest_filled_and_lowest_empty_level_from_the_upper_vacuum_eV": {"r²SCAN+rVV10": [-5.41, -2.42], "HSE06+rVV10": [-6.14, -2.23]}, "about": "This is the lowest form that was found from starts near the plain cut. One whose atoms have hopped to other sites could be lower.", "largest_move_as_the_opening_relaxed_A": 0.33}, "free_atom_moment_muB": {"r²SCAN+rVV10": 5.0, "HSE06+rVV10": 5.0, "rev-vdW-DF2": 5.0, "RPBE": 5.0}, "outcome": "From above the atom relaxes as far as it does from below, so no barrier was found on the way in. What holds it back is the depth of its minimum. In r²SCAN+rVV10 the opening holds the atom 5.1 eV more tightly than the perfect sheet does, so getting away costs more than passing.", "energies": {"barrier_from_above_eV": {"r²SCAN+rVV10": 0.0}, "binding_energy_eV": {"r²SCAN+rVV10": 5.8, "HSE06+rVV10": 5.48, "rev-vdW-DF2": 6.0, "RPBE": 5.57}, "deepest_minimum_over_the_solid_metal_eV": {"r²SCAN+rVV10": -0.88}, "deepest_minimum_over_an_adatom_on_the_perfect_sheet_eV": {"r²SCAN+rVV10": -5.13, "HSE06+rVV10": -4.93, "rev-vdW-DF2": -5.23, "RPBE": -5.29}}, "agreement": {"binding_energy": "The 4 functionals span 0.52 eV (9% of r²SCAN+rVV10's value), and agree on the sign."}, "landing_from_above": {"height_A": 0.06, "nearest_neighbours_A": {"N": [2.03], "B": [2.29]}, "guest_hirshfeld_moment_muB": 2.61, "guest_bader_charge_e": 1.21, "largest_move_of_a_sheet_atom_A": 0.33, "cell_moment_muB": {"r²SCAN+rVV10": 3.0, "HSE06+rVV10": 3.0, "rev-vdW-DF2": 3.0, "RPBE": 3.0}, "highest_filled_and_lowest_empty_level_from_the_upper_vacuum_eV": {"r²SCAN+rVV10": [-5.15, -3.85], "HSE06+rVV10": [-5.69, -3.51]}}, "structures": {"about": "Cartesian positions in Å, from r²SCAN+rVV10, of the guest and of 24 of the sheet's atoms about its way.", "cell": [[14.996, 0.0, 0.0], [-7.498, 12.987, 0.0], [0.0, 0.0, 14.0]], "empty": ["B -1.15 3.59 0.00", "N 0.00 2.84 0.00", "N -1.25 5.06 0.00", "B 2.54 -2.80 0.00", "N 2.46 -1.42 0.00", "B 2.79 1.61 0.00", "N 3.77 0.70 0.00", "B 1.15 3.59 0.00", "N 2.49 2.91 0.01", "B 3.69 -0.80 0.00", "N -3.76 -3.61 0.00", "N -5.00 -1.45 0.00", "B -5.03 1.44 0.00", "N -3.77 0.70 0.00", "B -1.27 -5.08 0.00", "B -2.54 -2.80 0.00", "N -1.28 -3.61 0.00", "B -3.69 -0.80 0.00", "N -2.46 -1.42 0.00", "B -2.79 1.61 0.00", "B -3.77 3.64 -0.01", "N -2.49 2.91 -0.01", "B 0.00 -3.22 0.00", "N 1.28 -3.61 0.00"], "landing_from_above": ["V -0.84 -0.13 0.05", "B -1.21 3.52 -0.02", "N 0.00 2.77 0.02", "N -1.25 5.01 -0.02", "B 2.49 -2.81 -0.02", "N 2.44 -1.40 0.03", "B 2.81 1.62 0.06", "N 3.77 0.70 0.06", "B 1.15 3.56 0.03", "N 2.49 2.91 0.06", "B 3.68 -0.79 0.04", "N -3.74 -3.58 0.03", "N -5.00 -1.44 0.03", "B -5.02 1.45 -0.03", "N -3.79 0.72 -0.04", "B -1.25 -5.04 -0.02", "B -2.50 -2.81 0.01", "N -1.26 -3.58 -0.03", "B -3.74 -0.72 0.02", "N -2.45 -1.37 0.05", "B -2.53 1.40 -0.06", "B -3.74 3.59 -0.05", "N -2.50 2.84 -0.06", "B 0.00 -2.97 -0.07", "N 1.24 -3.59 -0.07"]}, "run_times": ["relaxation with r²SCAN+rVV10 in our DFT code (2 atoms): 4 s on 8 vCPUs (AMD EPYC).", "starting structures, relaxed by the learned potential PET-MAD-S 1.6 (66 atoms): 75 s on 4 vCPUs (AMD EPYC).", "r²SCAN+rVV10 relaxations in our DFT code, with searches for lower electronic states, 23 runs (66 to 67 atoms): 25 to 1,601 s each on 16 vCPUs (AMD EPYC, Intel Xeon).", "a search for resting places and paths, by the learned potential PET-MAD-S 1.6 (67 atoms): 112 s on 8 vCPUs (AMD EPYC).", "single points in our DFT code, with searches for lower electronic states, by r²SCAN+rVV10, rev-vdW-DF2, RPBE, 3 runs (1 to 67 atoms): 45 to 206 s each on 16 vCPUs (AMD EPYC).", "HSE06+rVV10 single point in our DFT code, started from r²SCAN+rVV10's, with searches for lower electronic states (67 atoms): 39 s on one H100.", "HSE06+rVV10 single point in our DFT code, started from r²SCAN+rVV10's, with searches for lower electronic states, 2 runs (1 to 66 atoms): 21 to 37 s each on one H200.", "r²SCAN+rVV10 relaxation of the solid metal in our DFT code (1 atoms): 11 s on 8 vCPUs (AMD EPYC)."]}